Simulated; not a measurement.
{"property": "binding energies and charge levels of a defect pair", "host": "germanium", "formula": "Ge", "space_group": "Fd-3m", "defect": "Sb on a site of Ge next to Sb on a site of Ge", "symbol": "Sb_Ge–Sb_Ge", "method": "The defects' values and the gaps are calculated by DFT, and not measured. The main ones are the hybrid HSE06's, with r²SCAN's beside them where those were obtained. The program is the DFT code, a plane-wave PAW code, at 420 eV, with one mean-value k-point in each supercell. In every functional the cell is held at r²SCAN's lattice, and the host's sites and the distances between them are r²SCAN's. At each charge r²SCAN relaxed many starts in the small cell (sites, bonds made or broken, spins and random moves), and the best of those in the main cell. HSE06 then relaxed the best few at the charges that might be stable, with further starts where a carrier might settle on one atom. In the main cell the lowest states' energies add r²SCAN's change from that k-point to a 2×2×2 mesh. Charged cells have Kumagai and Oba's correction (Phys. Rev. B 89, 195205), by our own code, with the static permittivity. Band edges are the perfect crystal's in the same functional, a hybrid's from a coarse mesh plus r²SCAN's change to a fine one, and they aren't shifted to the measured gap. As a check of the size, r²SCAN's lowest structures were relaxed again in the large cell. There is no spin–orbit coupling, dispersion term or vibrational energy. Each run's spin is collinear and fixed. Open shells with no net spin were tried only on dangling bonds in a covalent crystal, or where some moments had turned over by themselves. Holes on separate anions were mostly tried only with parallel spins, so their net spin is undecided.", "known_error": "Against 60 measured levels of pairs, most of them in Si and none a deep one in an oxide, this method's HSE06 missed by 0.09 eV on average and by at most 0.42, so close levels or spins may be in the wrong order, and 14 of the 60 came out metastable or at or beyond a band's edge. Against 18 measured binding energies HSE06 missed by 0.21 eV on average and by at most 0.74, nearly always binding too strongly. Other functionals' values weren't checked against measurements. Levels in wide-gap oxides and nitrides are probably less sure, since they move with the share of exact exchange. The large cell moved about 95% of r²SCAN's levels and bindings by 0.09 eV or less, though it tends to move a layered host's further. Searching 61 defects again, with three times the random moves, found a lower state in HSE06 for 5 of them, by 0.2 to 0.5 eV, and at 7 of 183 stable charges.", "definitions": "The two parts are nearest neighbours of their kinds of site, and an interstitial lies beside its partner or on an atom beside it. A binding energy is the separate parts' energy less the pair's, so it's positive where they attract. At a fixed charge the parts share it in the cheapest way that their counted states allow, which may leave a hole (h⁺) or an electron (e⁻) to the crystal. At a given Fermi level each has its own stable charge, and electrons come and go at that level. A neutral defect is the lowest of its neutral state and its charged ones with their carriers given to the crystal, at the band's edge or self-trapped. Each charge has the lowest sites, shape and spin that were found for it, so a level may join states on unlike sites. Levels are thermodynamic. Stable charges, structures and unlabelled values are HSE06's. A level at or just beyond an edge is of a localised state, and may lie inside the real gap, above all where HSE06's is too narrow. Another functional's values are for the same charges, from its own valence band, and may lie outside its own gap. They're left out where no such state was obtained in it, or its lowest isn't counted. A state isn't counted if a carrier has over 30% of its weight spread on the far half of the atoms, so shallow, hydrogen-like levels are missing, and such a donor or acceptor shows as charged across the gap. Nor is one in which the host breaks down at an extreme charge, by joining its anions with more holes than the parts bring or by further atoms leaving their sites, though most that have a milder charge's shape do count, as do most pairs with v_O at +2. Such states weren't searched in full. A state's energy is its cell's less the perfect cell's, with its electrons exchanged at the valence band's top and no reservoir for its atoms. Its nearest atoms are in Å from its middle. An atom's moment is the spin in its share of the cell, which can be a neighbour's dangling bond's. A small v is a vacancy.", "notes_with_values_in_HSE06_unless_they_name_another_method": [], "band_gap_eV": {"HSE06": 0.75, "r2SCAN": 0.35}, "binding_energies": {"at_fixed_charge": [{"reaction": "Sb_Ge(+1) + Sb_Ge(+1) → Sb_Ge–Sb_Ge(+2)", "binding_eV": {"HSE06": -0.43, "r2SCAN": -0.41, "r2SCAN_in_the_large_cell": -0.41}}, {"reaction": "Sb_Ge(+1) + Sb_Ge(+1) + 2 e⁻ → Sb_Ge–Sb_Ge(0)", "binding_eV": {"HSE06": -0.21}}], "by_fermi_level_in_HSE06": [{"fermi_level": "the valence band's top", "reaction": "Sb_Ge(+1) + Sb_Ge(+1) → Sb_Ge–Sb_Ge(+2)", "binding_eV": {"HSE06": -0.43}}, {"fermi_level": "mid-gap", "reaction": "Sb_Ge(+1) + Sb_Ge(+1) → Sb_Ge–Sb_Ge(+2)", "binding_eV": {"HSE06": -0.43}}, {"fermi_level": "the conduction band's bottom", "reaction": "Sb_Ge(+1) + Sb_Ge(+1) + 2 e⁻ → Sb_Ge–Sb_Ge(0)", "binding_eV": {"HSE06": -0.21}}], "between_neutral_defects_in_HSE06": {"binding_eV": {"HSE06": -0.21}, "with_their_carriers_in_the_crystal": ["Sb_Ge(+1)"]}, "further_apart_in_r2SCAN": {"charge": 2, "about": "Some pairings beyond nearest neighbours, on the nearest pair's kinds of site, each relaxed once at its spin, with no search. A negative energy means that it's bound more strongly.", "pairings": [{"sites_apart_Å": 4.01, "energy_above_the_nearest_pair_eV": {"r2SCAN": -0.18}}, {"sites_apart_Å": 4.71, "energy_above_the_nearest_pair_eV": {"r2SCAN": -0.23}}, {"sites_apart_Å": 5.68, "energy_above_the_nearest_pair_eV": {"r2SCAN": -0.25}}]}}, "stable_charges_in_HSE06": [2, 0], "charge_transition_levels": [{"transition": "(+2/0)", "above_valence_band_eV": {"HSE06": 0.64, "r2SCAN": 0.47, "r2SCAN_in_the_large_cell": 0.48}, "below_conduction_band_in_HSE06_eV": 0.11}], "parts_alone": {"Sb_Ge": {"stable_charges_in_HSE06": [1], "charge_transition_levels": []}}, "states": [{"method": "HSE06, with r²SCAN's change to the finer mesh in its energy", "charge": 2, "stable_for_fermi_levels_eV": [0.0, 0.64], "net_spin_μB": 0, "structure": "One Sb lies on a 4-fold site of Ge, with 3 Ge at 2.63 Å and 1 Sb at 2.77 Å. One Sb lies on a 4-fold site of Ge, with 3 Ge at 2.63 Å and 1 Sb at 2.77 Å. Those two atoms are 2.77 Å apart.", "energy_eV": {"HSE06": -4384.751}, "of_which_Kumagai_Oba_correction_eV": 0.394, "nearest_atoms": ["Sb 0.80 -0.80 0.80", "Sb -0.80 0.80 -0.80", "Ge -2.26 2.25 0.83", "Ge 2.26 0.83 2.25", "Ge 2.26 -2.25 -0.83", "Ge -2.26 -0.83 -2.25", "Ge 0.84 2.26 -2.26", "Ge -0.84 -2.26 2.26"]}, {"method": "HSE06, with r²SCAN's change to the finer mesh in its energy", "charge": 0, "stable_for_fermi_levels_eV": [0.64, 0.75], "net_spin_μB": 0, "structure": "One Sb lies between the sites, with 6 Ge at 2.58 to 3.21 Å. One Sb lies on a 4-fold site of Ge, with 3 Ge at 2.63 Å. A 4-fold site of Ge is empty, 1.21 Å from the Sb and 2.18 Å from the Sb. Those two atoms are 3.39 Å apart.", "energy_eV": {"HSE06": -4383.469}, "of_which_Kumagai_Oba_correction_eV": 0, "nearest_atoms": ["Sb 0.89 -0.88 0.88", "Sb -1.08 1.07 -1.07", "Ge 1.73 1.40 1.73", "Ge 1.73 -1.73 -1.40", "Ge -1.40 -1.73 1.73", "Ge -2.70 2.71 0.20", "Ge -2.70 -0.20 -2.70", "Ge 0.20 2.70 -2.70", "Ge 3.09 -3.09 0.15", "Ge 3.09 -0.15 3.09", "Ge 0.15 -3.09 3.09"], "next_state_found": {"method": "HSE06", "higher_by_eV": {"HSE06": 0.35}, "net_spin_μB": 0, "structure": "One Ge lies between the sites, with 4 Ge at 2.43 to 3.00 Å and 1 Sb at 2.61 Å. One Sb lies on a 4-fold site of Ge, with 4 Ge at 2.61 to 2.64 Å. One Sb lies 0.34 Å from a 4-fold site of Ge, with 3 Ge at 2.63 to 2.64 Å. A 4-fold site of Ge is empty, 1.42 Å from the Ge, 2.50 Å from the Sb and 2.12 Å from the Sb."}}], "search": {"charges_tried": [-2, -1, 0, 1, 2, 3, 4], "r2SCAN_relaxations_in_the_small_cell": 323, "r2SCAN_relaxations_in_the_main_cell": 23, "HSE06_relaxations": 4}, "host_crystal": {"lattice": "relaxed in r²SCAN", "primitive_cell_Å": ["0.0000 2.8377 -2.8377", "-2.8373 -2.8377 0.0000", "0.0000 2.8377 2.8377"], "atoms_Å": ["Ge -2.1280 0.7094 -2.1283", "Ge -0.7093 2.1283 2.1283"], "static_permittivity_in_r2SCAN_xx_yy_zz": [17.6, 17.6, 17.6], "supercells": {"small": {"atoms": 64, "nearest_image_Å": 11.3}, "main": {"atoms": 216, "nearest_image_Å": 17.0, "matrix": [[3, 6, 3], [3, 0, 3], [3, 0, -3]], "k_point": [0.23, -0.23, -0.25]}, "large": {"atoms": 440, "nearest_image_Å": 23.7}}}, "run_times": ["search of many r²SCAN relaxations, four at a time, in the small cell, 9 runs (64 atoms): 767 to 2,261 s each on 16 vCPUs (AMD EPYC).", "r²SCAN relaxation, in the main cell: 79 s on 32 vCPUs (AMD EPYC).", "r²SCAN relaxation, in the main cell, 26 runs: 6 to 16 s each on one H100.", "HSE06 band edges, in the primitive cell (2 atoms): 10 s on 32 vCPUs (AMD EPYC).", "r²SCAN band edges, in the primitive cell, 2 runs (2 atoms): 6 to 20 s each on 32 vCPUs (AMD EPYC).", "HSE06 relaxation, in the main cell, 5 runs: 16 to 64 s each on one H100.", "r²SCAN single point, in the main cell on 2×2×2 k-points: 239 s on 32 vCPUs (AMD EPYC).", "r²SCAN single point, in the main cell on 2×2×2 k-points, 10 runs: 11 to 21 s each on one H100.", "r²SCAN single point, in the main cell, 2 runs: 5 to 6 s each on one H100.", "r²SCAN relaxation, in the large cell, 3 runs: 14 to 20 s each on one H100."]}